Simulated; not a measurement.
{"formula": "MgTaFe4", "space_group": "F-43m", "property": "electric field gradients and quadrupole couplings", "method": {"name": "r²SCAN", "program": "dft", "known_error": "In our tests on 74 crystals, none a known magnet or with a U, 83 quadrupole couplings lay typically 10% from the measured ones, but small ones can be far off, and in four salts with nearly degenerate d orbitals Fe's Mössbauer splittings were mostly 1.6 to 3 times too large."}, "notes": ["The gradients are for atoms at rest. Vzz is the tensor's principal value of largest size.", "Spin–orbit coupling is left out, which can move the gradients at and beside Ta. In our tests it moved some heavy elements' by next to nothing, and Bi's in Bi₂Se₃ by over half.", "The gradients are those of the magnetic state, whose order, uneven filling of the orbitals or slight distortion can give a site a gradient or an asymmetry that the structure's symmetry forbids. Where it makes a site's atoms differ, the largest is given.", "The remaining notes are on the crystal's structure and ground state.", "r²SCAN puts the magnetic metals Cr, Fe and Co too low in energy beside many of their compounds, so one that has been made can seem unstable, most of all where that element is among its competing phases.", "The magnetic orders were compared without spin–orbit coupling, which is strong on Ta, and can change which is lowest.", "r²SCAN can give a metal moments that are too large, or that the real one lacks, and can choose the wrong order."], "structure": {"cell": {"a": 6.836}, "sites": [["Mg", "4a", 0, 0, 0], ["Ta", "4c", 0.25, 0.25, 0.25], ["Fe", "16e", 0.6257, 0.6257, 0.6257]], "relaxed_in": "r²SCAN", "starting_structure": "a calculated one from the Alexandria database"}, "values": {"sites": {"Mg": {"Vzz_1e21_V_per_m2": 0.0}, "Ta": {"Vzz_1e21_V_per_m2": 0.0}, "Fe": {"Vzz_1e21_V_per_m2": -7.41, "asymmetry": 0.0, "Vzz_axis": "along ⟨111⟩"}}}, "ground_state": {"method": "r²SCAN", "program": "dft", "energy_above_hull_meV_per_atom": 68, "magnetic_order": "ferrimagnetic"}, "notes_on_the_results": {"notes": ["Among the atoms of Fe, Vzz lies along 4 different directions.", "By Löwdin's projections, Fe's d orbitals hold 6.86 electrons, and dxy + dx²−y² − (dxz + dyz)/2 − dz² is −0.14, with z along the axis of Vzz. These counts move charge from anions to cations, so they compare only between sites with like neighbours, and to about 0.03 electron. A positive imbalance makes Vzz more positive, but uneven p orbitals, which aren't counted, often outweigh it."]}, "run_times": {"this_property": ["r²SCAN single point with electric field gradients (6 atoms, 17×17×17 k-mesh, spin-polarised): 32 s on 16 vCPUs (Intel Xeon).", "r²SCAN single point with electric field gradients (6 atoms, 13×13×13 k-mesh, spin-polarised): 75 s on 4 vCPUs (Intel Xeon).", "r²SCAN single point (6 atoms, 10×10×10 k-mesh, spin-polarised): 41 s on 4 vCPUs (Intel Xeon).", "Together these used 16 vCPU-minutes."]}}